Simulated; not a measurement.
{"property": "capture of carriers at a defect's level", "host": "α-quartz SiO₂", "formula": "SiO2", "space_group": "P3_221", "defect": "Mg on a site of Si next to Zr on a site of Si", "symbol": "Mg_Si–Zr_Si", "level": "(-1/-2)", "series": ["Capture at the levels of Mg_Si–Zr_Si in α-quartz SiO₂", "Capture at the (-1/-2) level of Mg_Si in α-quartz SiO₂, alone and with a neighbouring defect", "Capture at the (-1/-2) level of Zr_Si in α-quartz SiO₂, alone and with a neighbouring defect"], "method": "Every value is calculated by DFT, and not measured, in our plane-wave PAW DFT code. Each is under its method's name: the screened hybrid HSE06; DD-r²SCAN, which is r²SCAN with a share of 1/ε∞ = 0.417 of unscreened exact exchange; the middle-range hybrid HISS; or plain r²SCAN, whose gap is too narrow. The cell has 144 sites, on r²SCAN's lattice, with one mean-value k-point and smooth cutoffs centred on 510 eV (HSE06 and HISS) and 540 eV (DD-r²SCAN and r²SCAN). Each charge's start came from a search of many sites, shapes and spins in r²SCAN and HSE06, on an earlier build. HSE06 relaxed those starts. To find two states that a downhill path joins, one charge's structure is then given the other charge and relaxed. Each method relaxed both states at those spins, and followed each along the line through the minima, with closed shells kept unpolarised. Lower electronic states were searched for at both minima's structures, and not at the other points. The points take a looser SCF tolerance than the default, which moved a test's energy by under 0.2 meV. Where the carrier leaves its orbital on the defect, the difference of the two curves is extended as a straight line. Levels have Kumagai and Oba's correction (Phys. Rev. B 89, 195205), and count from that method's own band edges. The ions beyond the cell are added, as a second vibration that a point charge displaces, to the relaxation energies, Huang–Rhys factors, light, barriers and cross-sections. Cross-sections follow Alkauskas, Yan and Van de Walle (Phys. Rev. B 90, 075202), on each method's anharmonic curves. All take HSE06's electron–phonon coupling with the bands within 26 meV of the edge, uncorrected for the cell's charge, and a point charge's Sommerfeld factor at HSE06's harmonic mean mass. That analysis is by our own code. There is no spin–orbit coupling, dispersion term, vibrational entropy or narrowing of the gap by vibrations.", "lab_check": {"result": "This kind missed most of the marks that were set before it was compared with measurements. Only its levels passed. The figures are HSE06's, mostly for Si, Ge and GaN, and no gate oxide or silicon nitride was checked.", "levels": "Passed in HSE06 and DD-r²SCAN, and missed in the other two. 55 of 57 were found, and missed by 0.13 eV on average (10% of the gap), and by up to 0.67. DD-r²SCAN's missed by 0.13, HISS's by 0.18 and r²SCAN's by 0.28. Differences within a host missed by 0.14 eV, which is 90% of their mean size, though those over 0.2 eV had the right sign in 93% of pairs. The only three in oxides (Ga₂O₃ and ZnO) were all about 0.4 eV too shallow (34 to 71% of their depth). HSE06's gaps of GaN and AlN are 8% too narrow, and the other hybrids' 5 to 16% too wide. Oxides' gaps may be further off.", "relaxation_energies": "Missed. 20 were too large by 0.17 eV on average (53% of the measured mean), as an offset and not a factor, and the other hybrids' were larger still. In GaN about 0.07 eV of that comes from how the measured ones are defined. Changes within a host were good to 28%, and those over 0.1 eV had the right sign in 96% of pairs. Ten phonon energies were 37% too low, largely as they leave out the ions beyond the cell.", "light": "Missed. All 16 energies were too low, by 0.45 eV on average (17%; DD-r²SCAN's missed by 12% and HISS's by 11%) and by up to 1.3 in ZnO, though changes over 0.2 eV within a host all had the right sign. Ten widths in GaN were within 11% on average, but their order was unreliable.", "cross_sections": "Missed badly. 30 of 44 got a value. The 16 that release under three times their relaxation energy were off by a median factor of 10, and by up to 10⁵. The other 14 were off by a median factor of about 6,000, and by up to 10¹⁰ or more, nearly all too low, as were all 7 at attractive centres.", "barriers": "Missed. The cross-sections' own had a value for only 11, which missed by 0.02 eV on average, or as much as their size. Of the 16 classical barriers on the curves, 8 were under 0.1 eV, and the rest were 0.12 to 2.3 eV. So a high barrier or a small cross-section here doesn't show that the real capture is slow."}, "known_error": "A random sample, of 69 levels of 25 defects, was repeated in HSE06 in a cell about twice as large, at one k-point. In gaps over 2 eV the levels moved by 0.3% of the gap on average, the relaxation energies by 1.5% of their mean and the barriers by 5% of theirs. In narrower gaps those were 1.3%, 7% and 27%, the last mostly in a few cases. Cross-sections typically moved under twofold, but at worst by over 10⁵ (in Ge). By the later, fuller set of those repeats, about one in nine distances between the minima, and one in seven Huang–Rhys factors, moved by 10% or more. Searching 26 crossings in all coordinates changed their barriers by about 20% of their mean, and lowered 5 by over 0.1 eV. In a small cell, VASP's HSE06 repeated 172 sums of the two relaxation energies to 0.3% of their mean in the wider gaps, and to 0.5% in the narrower. In one more it ended in another electronic state, and was 55% higher. A barrier that rests on an extended curve is rough. Searching 61 defects again, with three times the random moves, found a lower state at 7 of their 183 stable charges (4%).", "definitions": "Q is the mass-weighted distance along the straight line from the higher charge's minimum (x = 0) to the lower's (x = 1). A charge's relaxation energy is its energy at the other's structure above its own minimum. Its phonon energy is from the cell's curvature along Q about that minimum, and its Huang–Rhys factor counts the phonons in its relaxation. A barrier on the curves is the least classical energy at which the two states meet, with the carrier at its band's edge. Tunnelling or a crossing off the line can make a real activation energy far lower, and a repulsive centre's field adds to it. Marcus's is (released − λ)²/4λ, for the mean relaxation energy λ, where the two are within twofold. A capture is inverted if it releases more than the final charge's relaxation energy. Light's energies are vertical ones, between the level and that band's edge. They're given where they lie in the gap and both charges keep the carrier on the defect, and don't show that it glows. A width is at half height, for a Gaussian. It takes one vibration along the line for all those in the cell, and so is narrower than they would give wherever soft and stiff ones both take part. A cross-section is for direct capture by many phonons alone, into one final structure, and is the coefficient over √(3kT/m), with the density-of-states mass. It leaves out capture through excited or hydrogen-like states, other vibrations, Auger capture and light, so a real one can be far larger. The carrier is taken to be in its band, though many oxides trap holes by themselves. A host's atom between the sites, with an empty site beside it, has sometimes just swung aside by about 1 Å, with its bonds whole. A small v is a vacancy.", "notes_with_values_in_HSE06_unless_they_name_another_method": ["Some of these results are doubtful; see the notes after them."], "band_gap_eV": {"HSE06": 7.82, "DD-r²SCAN": 10.58, "HISS": 8.97, "r²SCAN": 6.61}, "level_above_valence_band_eV": {"HSE06": 3.52, "DD-r²SCAN": 5.45, "HISS": 4.3, "r²SCAN": 2.75}, "distance_between_the_minima_u½Å": {"HSE06": 9.38, "DD-r²SCAN": 9.47, "HISS": 9.44, "r²SCAN": 8.88}, "longest_move_of_an_atom_Å": {"HSE06": 0.71, "DD-r²SCAN": 0.61, "HISS": 0.63, "r²SCAN": 0.69}, "part_of_each_relaxation_energy_from_ions_beyond_the_cell_eV": 0.33, "states": [{"charge": -1, "net_spin_μB": 1, "structure_in_HSE06": "One O lies between the sites, with 1 Zr at 2.00 Å, 1 Mg at 2.03 Å and 5 O at 2.32 to 2.96 Å. One Mg lies 0.70 Å from a 4-fold site of Si, with 4 O at 1.82 to 2.03 Å. One Zr lies 0.65 Å from a 4-fold site of Si, with 5 O at 1.93 to 2.47 Å. A 2-fold site of O is empty, 1.00 Å from the O, 2.29 Å from the Mg and 1.10 Å from the Zr.", "relaxation_energy_eV": {"HSE06": 1.46, "DD-r²SCAN": 1.97, "HISS": 1.9, "r²SCAN": 1.09}, "phonon_energy_meV": {"HSE06": 17, "DD-r²SCAN": 18, "HISS": 18, "r²SCAN": 16}, "Huang_Rhys_factor": {"HSE06": 70.0, "DD-r²SCAN": 95.0, "HISS": 90.0, "r²SCAN": 51.0}}, {"charge": -2, "net_spin_μB": 0, "structure_in_HSE06": "One Mg lies 0.37 Å from a 4-fold site of Si, with 4 O at 1.87 to 1.92 Å. One Zr lies on a 4-fold site of Si, with 4 O at 1.82 to 1.98 Å. Those two atoms are 3.22 Å apart.", "relaxation_energy_eV": {"HSE06": 2.03, "DD-r²SCAN": 1.88, "HISS": 1.89, "r²SCAN": 1.88}, "phonon_energy_meV": {"HSE06": 14, "DD-r²SCAN": 13, "HISS": 13, "r²SCAN": 14}, "Huang_Rhys_factor": {"HSE06": 120.0, "DD-r²SCAN": 120.0, "HISS": 120.0, "r²SCAN": 110.0}}], "electron_capture": {"reaction": "Mg_Si–Zr_Si(-1) + e⁻ → Mg_Si–Zr_Si(-2)", "centre": "repulsive", "energy_released_eV": {"HSE06": 4.3, "DD-r²SCAN": 5.13, "HISS": 4.67, "r²SCAN": 3.86}, "barrier_on_the_curves_eV": {"DD-r²SCAN": "over 2.5"}, "Marcus's_barrier_eV": {"HSE06": 0.94, "DD-r²SCAN": 1.33, "HISS": 1.02, "r²SCAN": 0.95}, "emitted_light_eV": {"HSE06": 2.27, "DD-r²SCAN": 3.25, "HISS": 2.78, "r²SCAN": 1.98}, "its_width_at_0_K_eV": {"HSE06": 0.58, "DD-r²SCAN": 0.56, "HISS": 0.56, "r²SCAN": 0.58}, "absorbed_light_that_frees_the_carrier_eV": {"HSE06": 5.75, "DD-r²SCAN": 7.1, "HISS": 6.57, "r²SCAN": 4.95}, "doubts_on_the_cross_section": "A point charge overstates the repulsion of so heavy or weakly screened a carrier.", "direct_multiphonon_cross_section_at_300_K_cm²": {"HSE06": "under 1e-24", "DD-r²SCAN": "under 1e-24", "HISS": "under 1e-24", "r²SCAN": 1.2e-24}, "in_HSE06": {"coupling_eV_per_u½Å": 0.021, "coupling_taken_at": "Mg_Si–Zr_Si(-2)", "Sommerfeld_factor_at_300_K": 3.5e-05}}, "hole_capture": {"reaction": "Mg_Si–Zr_Si(-2) + h⁺ → Mg_Si–Zr_Si(-1)", "centre": "attractive", "energy_released_eV": {"HSE06": 3.52, "DD-r²SCAN": 5.45, "HISS": 4.3, "r²SCAN": 2.75}, "barrier_rests_on_an_extended_curve_in": "HISS", "barrier_on_the_curves_eV": {"HSE06": "not found, as the level stops moving", "DD-r²SCAN": "not found, as too few points count", "r²SCAN": "not found, as the level stops moving"}, "Marcus's_barrier_eV": {"HSE06": 0.45, "DD-r²SCAN": 1.62, "HISS": 0.77, "r²SCAN": 0.27}, "emitted_light_eV": {"HSE06": 2.07, "DD-r²SCAN": 3.48, "HISS": 2.41, "r²SCAN": 1.65}, "its_width_at_0_K_eV": {"HSE06": 0.49, "DD-r²SCAN": 0.54, "HISS": 0.53, "r²SCAN": 0.49}, "absorbed_light_that_frees_the_carrier_eV": {"HSE06": 5.55, "DD-r²SCAN": 7.33, "HISS": 6.19, "r²SCAN": 4.63}, "doubts_on_the_cross_section": "An attractive centre often captures much faster through its hydrogen-like states.", "direct_multiphonon_cross_section_at_300_K_cm²": {"HISS": 2.5e-21}, "in_HSE06": {"coupling_eV_per_u½Å": 0.022, "coupling_taken_at": "Mg_Si–Zr_Si(-1)", "Sommerfeld_factor_at_300_K": 130.0}}, "agreement_between_methods": {"the_level_lies": {"in the gap's lower half": "HSE06, HISS and r²SCAN", "in the gap's upper half": "DD-r²SCAN"}, "the_electron's_capture_is": {"inverted": "HSE06, DD-r²SCAN, HISS and r²SCAN"}, "the_hole's_capture_is": {"inverted": "HSE06, DD-r²SCAN, HISS and r²SCAN"}, "range_of_λ_among_the_hybrids_as_percent_of_its_mean": 10}, "atoms_in_HSE06": {"orbital_that_takes_the_carrier": "By Löwdin's projections at x = 0.5 and one k-point, which can make like atoms differ, it has 58% on O1 (mostly p), 24% on O3 (mostly p) and 6% on Zr1 (mostly d), and 0% on the half of the atoms that is furthest from the defect.", "bonds_and_near_distances_that_change_most_Å_from_-1_to_-2": ["O4–Zr1 2.470 → 3.455", "O1–O3 2.32 → 2.95", "O1–Zr1 2.001 → 1.816", "O1–Mg1 2.033 → 1.918", "O5–Zr1 1.931 → 1.981", "O2–Mg1 1.819 → 1.866", "O4–Si1 1.598 → 1.555"], "columns": "atom | place at x = 0, in Å from the defect's middle | move to x = 1, in Å | moments at x = 0 and 1, in μB | Bader charges likewise", "nearest_atoms": ["O1 | 0.38 -0.74 0.08 | -0.15 0.43 0.55 | 0.70 0.00 | -0.88 -1.31", "Mg1 | 1.28 0.69 -1.05 | -0.25 -0.09 0.19 | 0.01 0.00 | 1.75 1.75", "Zr1 | -1.37 0.12 0.54 | -0.15 -0.13 0.48 | 0.02 0.00 | 2.72 2.62", "O2 | 2.73 1.00 -0.01 | 0.04 -0.17 -0.24 | 0.00 0.00 | -1.66 -1.66", "O3 | 0.75 -0.70 -2.20 | -0.02 0.07 -0.05 | 0.22 0.00 | -1.48 -1.66", "O5 | -2.87 0.65 -0.56 | 0.14 -0.06 0.13 | 0.01 0.00 | -1.51 -1.54", "O6 | -1.32 1.30 2.06 | -0.34 0.03 0.39 | 0.00 0.00 | -1.50 -1.53", "O7 | -2.31 -1.27 1.59 | -0.02 -0.37 0.17 | 0.00 0.00 | -1.53 -1.54"]}, "curves_in_HSE06": {"columns": "x | Q in u½Å | the cell's energy in eV above its own minimum, of Mg_Si–Zr_Si(-1) | of Mg_Si–Zr_Si(-2). Brackets mark a point that the curve leaves out, as one charge's electrons are changing their state there or before it, and a dash one that wasn't obtained.", "points": ["-0.66 | -6.16 | 2.684 | 7.127", "-0.53 | -4.99 | 1.468 | 5.350", "-0.39 | -3.65 | 0.650 | 3.909", "-0.26 | -2.40 | 0.239 | 2.942", "0.00 | 0.00 | 0.000 | 1.697", "0.17 | 1.56 | 0.065 | 1.154", "0.33 | 3.13 | 0.221 | 0.743", "0.50 | 4.69 | 0.427 | 0.430", "0.67 | 6.25 | 0.659 | 0.200", "0.83 | 7.82 | 0.897 | 0.053", "1.00 | 9.38 | 1.123 | 0.000", "1.28 | 11.96 | 1.514 | 0.173", "1.50 | 14.10 | (2.012) | 0.632", "1.73 | 16.19 | – | 1.428", "1.95 | 18.27 | – | 2.626"]}, "host_crystal": {"primitive_cell_Å": ["4.9192 0.0000 0.0000", "-2.4596 4.2602 0.0000", "0.0000 0.0000 5.4160"], "supercell_matrix": [[-2, 1, 0], [-2, -3, 0], [2, 1, 2]], "nearest_image_Å": 13, "means_over_directions_in_r²SCAN": {"optical_permittivity": 2.4, "static_permittivity": 4.5, "mean_longitudinal_optical_phonon_meV": 124}, "masses_of_one_band_and_valley_in_HSE06": {"electron": {"density_of_states": 0.49, "harmonic_mean": 0.49}, "hole": {"density_of_states": 4.2, "harmonic_mean": 3.0}}}, "notes_on_the_results": {"notes_with_values_in_HSE06_unless_they_name_another_method": ["Mg_Si–Zr_Si(-1) is never the lowest charge (a negative U), by at least 0.14 eV: 0 and -2 are equal at 3.61 eV from the valence band's edge.", "This Mg_Si–Zr_Si(-2) lies 0.05 eV above the lowest that was found at that charge. The level between the two charges' lowest states is at 3.47 eV from the valence band's edge.", "In HSE06 and r²SCAN the level stops moving along the line before it reaches the valence band. An excited state, which an extended curve may follow, or other motions could still take it there, so this doesn't show that holes are captured slowly.", "In HSE06 the carrier moves to other atoms on the way to the valence band, and the curves follow it. Its first orbital might still reach the band.", "In HSE06, DD-r²SCAN, HISS and r²SCAN an atom moves by over 0.6 Å, so one straight vibration describes the change only roughly.", "A level that involves a strongly relaxed state can depend on the cell. "]}, "run_times": ["HSE06 relaxation and search for lower electronic states in our DFT code, 3 runs (144 atoms): 18 to 45 s each on one H100.", "HSE06 in our DFT code: both charges' relaxations, the points of both curves, and the searches for lower electronic states (144 atoms): 186 s on one H100.", "HSE06 relaxation of the perfect supercell, and band edges in the primitive cell, in our DFT code (144 atoms): 15 s on one H200.", "HSE06 electron–phonon couplings with the band edges in our DFT code (144 atoms): 107 s on one H100.", "DD-r²SCAN in our DFT code: both charges' relaxations, the points of both curves, and the searches for lower electronic states (144 atoms): 267 s on one H100.", "DD-r²SCAN relaxation of the perfect supercell, and band edges in the primitive cell, in our DFT code (144 atoms): 14 s on one H200.", "HISS in our DFT code: both charges' relaxations, the points of both curves, and the searches for lower electronic states (144 atoms): 213 s on one H100.", "HISS relaxation of the perfect supercell, and band edges in the primitive cell, in our DFT code (144 atoms): 24 s on one H200.", "r²SCAN in our DFT code: both charges' relaxations, the points of both curves, and the searches for lower electronic states (144 atoms): 634 s on 32 vCPUs (AMD EPYC 9755).", "r²SCAN relaxation of the perfect supercell, and band edges in the primitive cell, in our DFT code (144 atoms): 10 s on 32 vCPUs (AMD EPYC)."]}